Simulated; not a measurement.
{"material": "amorphous SiO₂/largely crystalline HfO₂ with an oxide layer of 50% Al and 50% Ra", "family": "dipole layers between amorphous silica and largely crystalline hafnia", "design": {"dopant": "Ra", "codopant": "Al", "share": 50}, "added_cations_1e14_per_cm2": {"Al": 3.63, "Ra": 3.63}, "method": "Learned potentials made this structure. NEP89 quenched the two films, and PET-MAD relaxed them, and then, with every mass set to 25 u, melted the middle of the stack at 5000 K, held it at 3200 K for 4.5 ps, cooled it to 1400 K in 9 ps and then to 100 K, and relaxed it. r²SCAN at 500 eV (PAW, Γ point, dipole correction) then relaxed it for up to 12 steps, towards 0.12 eV/Å. Atoms tagged 0 stayed where the potentials put them, and those tagged 2 moved as one body. The undoped stacks' and crystalline oxides' values were calculated beforehand in the DFT code, with the same PAW files. A threshold shift is the vacuum step of a blank, which is the same stack with a layer of HfO₂, less this stack's.", "check_against_measurements": "This method missed its check: for six elements, differences between mean shifts were 0.32 V off, where 0.25 was allowed and predicting no change gives 0.44. That supports a large change's direction, and not its size. The other quantities are unchecked. Measured with Al alone, in other stacks: +40 mV for each 10¹⁴/cm² (Suarez-Segovia et al., IEEE Electron Device Letters), and +0.12 V for 0.56 nm of its oxide (Zheng et al., IEEE Transactions on Electron Devices, 2022). No measured shift was compared for Ra.", "limits": "There is no silicon channel, gate metal or fixed charge, and the layer was put at the interface by hand. The potentials have no explicit long-range electrostatics. PET-MAD's energies favour large dipoles more than r²SCAN's do, so it probably exaggerates differences between layers. The slab's free faces can set its gap. The melt's height is fixed by an assumed volume for each oxide, which the added thickness mostly repeats.", "note": "This is one small glass. Its step scatters from glass to glass by 0.6 to 1.2 V, depending on the layer, so only the mean of many is a prediction. A state's shares are as the DFT code divides it among the atoms, and another division would give other shares.", "zero_of_the_shifts": "The blank only adds HfO₂ to HfO₂, which should shift nothing, yet its vacuum step lies 0.26 ± 0.05 V from that of the stack with no layer, for an unknown cause. So the zero of these shifts is unsure by about that much, and those from the blank were mostly more negative than the measured ones.", "threshold_shift_of_all_cells_V": {"mean": -0.494, "standard_error": 0.077, "cells": 127, "mean_from_the_stack_with_no_layer": -0.227}, "r2SCAN": {"vacuum_step_hafnia_less_silica_eV": -1.149, "slab_gap_eV": 4.204, "highest_filled_state_shares": {"O": 0.95, "Si": 0.0, "Hf": 0.04, "Al": 0.0, "Ra": 0.0}, "lowest_empty_state_shares": {"O": 0.42, "Si": 0.0, "Hf": 0.57, "Al": 0.0, "Ra": 0.01}, "threshold_shift_V": -0.08, "largest_force_left_eV_per_angstrom": 0.132, "dopants": {"Al": {"effective_coordination_number": 3.96, "oxygen_bond_angstrom": 1.774, "share_of_its_oxygens_on_Si": 0.2, "share_of_its_oxygens_on_Hf": 0.73}, "Ra": {"effective_coordination_number": 6.22, "oxygen_bond_angstrom": 2.885, "share_of_its_oxygens_on_Si": 0.26, "share_of_its_oxygens_on_Hf": 0.7}}, "Si_O_Si_bridges": 46, "oxygens_on_one_Si": 4, "O_O_bonds": 0}, "structure_from_the_learned_potentials": {"cell_angstrom": [10.5, 10.5, 29.0], "elements": "O Si O O Si Si O O O O O Si O Si O Si O O Si O O O O Si Si O Si O Si O Si O O O Si Si O O Si O O O Si O Si O Si Si Si O O O Si Si O O O Si O O O O O O O Si O O O O O O O O O Hf Hf O O O O O O O O Hf O O O O O O O Hf O O O O O O Hf Hf O O O O Hf O Hf Hf O O O Hf Hf O O O O Hf O O O Hf O Hf O O O Hf Hf Hf O Hf O Hf O Hf Hf Hf Hf O O Hf O Al Ra O O O O O Al Al O Ra Ra Al Ra O O O", "tags": "100000110010011000101101101111001010101110010001001100001110001000001010212211122222122112221212211112211111122111121221112122222222221111221111111111111111111111", "positions_angstrom": [[8.633, 9.277, 9.502], [5.124, 1.172, 6.104], [5.323, 3.706, 8.441], [8.865, 1.651, 5.806], [7.66, 2.62, 6.325], [10.136, 1.412, 6.776], [8.012, 1.238, 12.204], [3.701, 0.381, 10.482], [8.237, 4.099, 6.073], [4.528, 6.225, 8.447], [9.813, 8.847, 11.74], [8.641, 9.618, 7.933], [7.549, 8.554, 5.082], [3.804, 1.144, 11.935], [3.557, 2.724, 11.591], [0.167, 6.698, 8.468], [8.772, 8.165, 7.231], [3.753, 8.69, 8.908], [2.844, 9.979, 9.387], [9.89, 0.076, 7.655], [10.047, 4.225, 10.168], [5.348, 1.13, 12.472], [0.75, 8.021, 7.671], [9.054, 8.109, 10.554], [0.78, 9.522, 11.869], [2.434, 0.303, 7.967], [6.347, 8.119, 11.125], [7.808, 7.382, 11.271], [2.474, 3.498, 10.705], [3.31, 4.544, 9.851], [5.025, 7.752, 8.492], [9.002, 6.321, 5.263], [6.326, 1.697, 10.132], [10.246, 2.674, 7.805], [9.559, 1.535, 11.769], [6.013, 2.256, 8.638], [0.232, 0.553, 12.308], [3.163, 4.462, 7.044], [10.445, 2.822, 9.396], [1.591, 6.269, 14.674], [6.616, 9.72, 11.324], [3.552, 1.296, 5.723], [1.809, 5.321, 6.742], [1.379, 8.483, 12.989], [9.44, 5.14, 6.291], [1.423, 5.681, 8.295], [2.34, 0.419, 6.357], [10.463, 4.453, 11.756], [8.935, 7.883, 5.623], [7.305, 10.165, 7.209], [1.572, 9.58, 10.409], [9.839, 3.043, 12.436], [4.047, 4.688, 8.436], [1.264, 8.144, 6.122], [5.156, 1.198, 7.741], [0.493, 4.634, 6.021], [6.191, 7.969, 9.518], [6.592, 0.799, 11.475], [9.605, 1.66, 10.16], [9.471, 5.82, 7.769], [0.996, 1.225, 5.952], [10.416, 8.448, 5.218], [10.13, 5.745, 12.606], [2.024, 6.709, 5.876], [6.22, 2.295, 5.613], [6.49, 9.203, 6.161], [7.465, 2.416, 7.929], [5.609, 8.139, 7.016], [10.151, 7.091, 9.921], [2.268, 9.375, 5.835], [1.524, 2.582, 9.779], [5.518, 10.246, 5.426], [4.523, 5.035, 23.868], [1.811, 6.795, 18.924], [7.007, 10.284, 22.101], [8.482, 3.285, 23.488], [10.309, 6.803, 19.626], [9.548, 7.525, 14.678], [10.228, 7.793, 17.695], [1.757, 3.281, 22.102], [4.525, 8.533, 23.865], [7.004, 3.286, 22.105], [9.729, 3.293, 21.9], [4.525, 1.534, 23.865], [6.787, 1.332, 16.074], [5.892, 5.035, 22.395], [4.482, 10.286, 21.908], [1.022, 10.294, 18.108], [0.542, 4.891, 20.259], [1.757, 6.781, 22.104], [2.083, 1.529, 23.915], [9.777, 1.536, 23.854], [5.818, 1.578, 20.268], [0.644, 5.032, 22.387], [3.399, 4.778, 16.487], [7.337, 8.536, 23.916], [2.082, 5.029, 23.917], [0.717, 1.589, 20.258], [4.651, 7.102, 15.352], [9.946, 5.134, 16.299], [1.475, 4.701, 15.926], [0.647, 8.53, 22.385], [4.478, 6.787, 21.91], [6.026, 4.995, 20.257], [3.692, 1.809, 15.465], [5.532, 3.399, 17.954], [5.184, 5.778, 16.579], [4.859, 6.656, 18.432], [5.399, 10.14, 19.554], [0.647, 1.531, 22.384], [7.338, 1.534, 23.915], [3.456, 9.121, 19.579], [5.177, 10.057, 17.565], [9.243, 9.604, 18.333], [4.756, 3.294, 19.776], [2.083, 8.532, 23.916], [0.631, 8.742, 20.274], [7.006, 6.784, 22.106], [1.76, 10.282, 22.099], [8.982, 6.956, 16.406], [7.378, 10.481, 18.797], [1.086, 2.985, 17.667], [9.776, 5.037, 23.861], [1.658, 3.305, 19.582], [9.777, 8.533, 23.856], [8.483, 6.783, 23.489], [4.477, 3.29, 21.91], [9.73, 6.785, 21.9], [7.335, 5.034, 23.918], [3.228, 3.28, 23.494], [8.483, 10.283, 23.486], [5.894, 1.534, 22.394], [9.733, 10.285, 21.9], [3.229, 10.28, 23.491], [5.944, 8.356, 20.251], [6.998, 6.69, 19.327], [9.412, 1.112, 17.53], [3.491, 6.796, 19.817], [3.229, 6.78, 23.494], [5.895, 8.535, 22.393], [1.87, 10.299, 19.88], [8.69, 5.594, 19.261], [3.207, 1.9, 19.536], [5.276, 2.612, 16.154], [8.537, 8.093, 19.55], [0.614, 1.277, 17.156], [8.764, 3.004, 15.046], [5.183, 7.524, 11.984], [1.418, 3.282, 14.62], [3.234, 4.655, 19.812], [1.597, 4.357, 11.761], [5.98, 4.258, 15.311], [0.349, 7.073, 13.616], [6.854, 10.358, 17.049], [2.773, 0.763, 13.105], [8.411, 2.883, 19.512], [2.731, 8.865, 16.164], [2.211, 1.667, 14.554], [4.021, 5.781, 13.165], [1.135, 0.753, 15.583], [7.129, 6.412, 17.238], [8.11, 9.1, 16.752]]}, "structure_after_r2SCAN": {"cell_angstrom": [10.5, 10.5, 29.0], "elements": "O Si O O Si Si O O O O O Si O Si O Si O O Si O O O O Si Si O Si O Si O Si O O O Si Si O O Si O O O Si O Si O Si Si Si O O O Si Si O O O Si O O O O O O O Si O O O O O O O O O Hf Hf O O O O O O O O Hf O O O O O O O Hf O O O O O O Hf Hf O O O O Hf O Hf Hf O O O Hf Hf O O O O Hf O O O Hf O Hf O O O Hf Hf Hf O Hf O Hf O Hf Hf Hf Hf O O Hf O Al Ra O O O O O Al Al O Ra Ra Al Ra O O O", "tags": "100000110010011000101101101111001010101110010001001100001110001000001010212211122222122112221212211112211111122111121221112122222222221111221111111111111111111111", "positions_angstrom": [[8.634, 9.29, 9.495], [5.124, 1.172, 6.104], [5.323, 3.706, 8.441], [8.865, 1.651, 5.806], [7.66, 2.62, 6.325], [10.136, 1.412, 6.776], [8.045, 1.261, 12.192], [3.77, 0.362, 10.431], [8.237, 4.099, 6.073], [4.528, 6.225, 8.447], [9.837, 8.922, 11.711], [8.641, 9.618, 7.933], [7.549, 8.554, 5.082], [3.862, 1.122, 11.875], [3.64, 2.697, 11.512], [0.167, 6.698, 8.468], [8.772, 8.165, 7.231], [3.753, 8.69, 8.908], [2.86, 9.984, 9.373], [9.89, 0.076, 7.655], [10.117, 4.242, 10.125], [5.388, 1.117, 12.461], [0.75, 8.021, 7.671], [9.076, 8.14, 10.561], [0.804, 9.588, 11.844], [2.434, 0.303, 7.967], [6.368, 8.135, 11.12], [7.835, 7.407, 11.263], [2.503, 3.448, 10.675], [3.296, 4.536, 9.83], [5.025, 7.752, 8.492], [9.002, 6.321, 5.263], [6.341, 1.715, 10.129], [10.246, 2.674, 7.805], [9.573, 1.591, 11.732], [6.013, 2.256, 8.638], [0.261, 0.626, 12.259], [3.163, 4.462, 7.044], [10.476, 2.825, 9.385], [1.786, 6.307, 14.515], [6.655, 9.738, 11.286], [3.552, 1.296, 5.723], [1.809, 5.321, 6.742], [1.439, 8.561, 12.936], [9.44, 5.14, 6.291], [1.423, 5.681, 8.295], [2.34, 0.419, 6.357], [10.529, 4.472, 11.718], [8.935, 7.883, 5.623], [7.305, 10.165, 7.209], [1.583, 9.635, 10.376], [9.855, 3.093, 12.398], [4.047, 4.688, 8.436], [1.264, 8.144, 6.122], [5.156, 1.198, 7.741], [0.493, 4.634, 6.021], [6.2, 7.964, 9.509], [6.637, 0.807, 11.465], [9.595, 1.688, 10.127], [9.471, 5.82, 7.769], [0.996, 1.225, 5.952], [10.416, 8.448, 5.218], [10.268, 5.833, 12.458], [2.024, 6.709, 5.876], [6.22, 2.295, 5.613], [6.49, 9.203, 6.161], [7.465, 2.416, 7.929], [5.609, 8.139, 7.016], [10.163, 7.125, 9.907], [2.268, 9.375, 5.835], [1.552, 2.532, 9.747], [5.518, 10.246, 5.426], [4.884, 4.832, 23.642], [2.043, 6.557, 18.68], [7.369, 10.08, 21.874], [8.844, 3.081, 23.261], [10.567, 6.592, 19.399], [9.659, 7.467, 14.544], [10.394, 7.636, 17.513], [2.119, 3.078, 21.875], [4.886, 8.33, 23.638], [7.366, 3.082, 21.878], [10.091, 3.089, 21.674], [4.887, 1.331, 23.638], [6.984, 1.086, 15.87], [6.254, 4.832, 22.168], [4.844, 10.083, 21.681], [1.78, 10.212, 17.697], [0.836, 4.684, 20.053], [2.119, 6.578, 21.877], [2.444, 1.326, 23.688], [10.139, 1.333, 23.627], [6.148, 1.399, 20.062], [1.005, 4.828, 22.16], [3.488, 4.765, 16.52], [7.698, 8.332, 23.689], [2.444, 4.825, 23.69], [1.076, 1.37, 20.042], [4.886, 6.9, 15.213], [10.148, 5.0, 16.096], [1.674, 4.746, 15.761], [1.008, 8.327, 22.158], [4.84, 6.583, 21.683], [6.409, 4.743, 20.038], [3.766, 1.476, 15.452], [5.747, 3.218, 17.677], [5.352, 5.547, 16.418], [5.131, 6.433, 18.311], [5.622, 9.948, 19.398], [1.009, 1.327, 22.157], [7.699, 1.33, 23.688], [3.739, 8.844, 19.529], [5.328, 9.886, 17.405], [9.344, 9.345, 18.201], [5.071, 3.093, 19.545], [2.444, 8.329, 23.689], [0.904, 8.578, 20.005], [7.368, 6.58, 21.879], [2.121, 10.078, 21.872], [9.15, 6.765, 16.232], [7.551, 10.272, 18.597], [1.292, 2.831, 17.527], [10.137, 4.833, 23.634], [1.983, 3.122, 19.384], [10.139, 8.329, 23.629], [8.845, 6.579, 23.262], [4.839, 3.086, 21.683], [10.092, 6.582, 21.673], [7.697, 4.83, 23.692], [3.59, 3.077, 23.267], [8.845, 10.079, 23.259], [6.256, 1.33, 22.167], [10.095, 10.081, 21.673], [3.591, 10.077, 23.265], [6.265, 8.184, 20.04], [7.23, 6.452, 19.12], [9.799, 0.784, 17.582], [3.7, 6.618, 19.612], [3.591, 6.577, 23.267], [6.257, 8.331, 22.166], [2.174, 10.084, 19.582], [8.978, 5.41, 18.959], [3.547, 1.724, 19.31], [5.434, 2.332, 15.942], [8.771, 7.86, 19.464], [0.936, 1.112, 17.044], [9.207, 2.504, 15.079], [5.208, 7.556, 11.982], [1.838, 3.37, 14.423], [3.557, 4.463, 19.675], [1.65, 4.28, 11.748], [5.869, 4.002, 15.032], [0.499, 7.086, 13.523], [6.99, 10.131, 16.867], [2.818, 0.732, 13.019], [8.775, 2.726, 19.346], [3.196, 8.933, 15.575], [2.327, 1.686, 14.466], [4.164, 5.547, 13.029], [0.99, 0.965, 15.314], [7.318, 6.173, 17.031], [8.224, 8.876, 16.596]]}, "run_times": ["melt and quench of 2 cells with the learned potential PET-MAD, 64 runs (162 atoms): 1,942 to 4,843 s each on 4 vCPUs (AMD EPYC, Intel Xeon).", "r²SCAN relaxation, 128 runs (162 atoms): 213 to 3,487 s each on 16 vCPUs (AMD EPYC, Intel Xeon).", "HSE06 single point, 4 runs (162 atoms): 489 to 642 s each on 16 vCPUs (AMD EPYC)."]}